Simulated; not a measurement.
{"formula": "CsGd2Ag3Te5", "space_group": "Cmcm", "property": "effective masses", "method": {"name": "r²SCAN+rVV10 without spin–orbit coupling or phonons, as the bare bands' conductivity masses, averaged over each edge's carriers at 300 K", "program": "The DFT code and BoltzTraP2 26.3.1", "known_error": "We have no test on magnets, whose masses depend strongly on the functional."}, "notes": ["A carrier's mass is the harmonic mean over directions.", "The distance to the next band is the least at one k-point, among the states within 0.1 eV of the edge.", "Spin–orbit coupling on its heavy atoms can change the masses markedly.", "The moments are held in their order, which a real crystal may have lost at 300 K. Another order, even of nearly the same energy, can halve or double a heavy mass.", "The remaining notes are on the crystal's structure and ground state.", "The gap in r²SCAN+rVV10 is typically 20 to 30% too narrow, by our tests.", "With spin–orbit coupling a gap in r²SCAN+rVV10 is usually too narrow, so it needn't be nearer the real one than the gap without.", "r²SCAN+rVV10 can choose the wrong magnetic order, or give one to a crystal that really has none."], "caution": "The crystal's structure or ground state is in some doubt; see the notes after the results.", "values": {"electron_mass_mₑ": 1.0, "electron_masses_by_direction_mₑ": {"along a": 0.37, "along b": 12, "along c": 13}, "electron_density_of_states_mass_mₑ": 2.0, "effective_density_of_conduction_states_at_300_K_per_cm3": 7.2e+19, "distance_to_the_next_conduction_band_of_its_spin_eV": 0.0, "hole_mass_mₑ": 0.44, "hole_masses_by_direction_mₑ": {"along a": 0.21, "along c": 0.74, "along b": 1.6}, "hole_density_of_states_mass_mₑ": 0.57, "effective_density_of_valence_states_at_300_K_per_cm3": 1.1e+19, "distance_to_the_next_valence_band_of_its_spin_eV": 0.0}, "structure": {"cell": {"a": 4.556, "b": 16.175, "c": 18.611}, "sites": [["Cs", "4c", 0, 0.0573, 0.25], ["Ag", "4c", 0, 0.3407, 0.25], ["Ag", "8f", 0, 0.4169, 0.5317], ["Gd", "8f", 0, 0.1922, 0.594], ["Te", "4c", 0, 0.7442, 0.25], ["Te", "8f", 0, 0.1749, 0.0719], ["Te", "8f", 0, 0.4372, 0.1197]], "relaxed_in": "r²SCAN+rVV10", "starting_structure": "a measured one from the Crystallography Open Database"}, "ground_state": {"method": "r²SCAN+rVV10", "program": "dft", "energy_above_hull_meV_per_atom": 0, "magnetic_order": "antiferromagnetic"}, "notes_on_the_results": {"notes": ["The magnetic cell is twice as large as the crystal's primitive cell. That folds the bands, so the next band can be the same one, brought from another wavevector.", "The remaining notes are on the crystal's structure and ground state.", "The ground state's band edges weren't searched for again with spin–orbit coupling, so its gap with that may be too wide."]}, "run_times": {"this_property": ["r²SCAN+rVV10 single point with band energies, 10 runs (44 atoms, 48 k-points, spin-polarised): from 2.0 min (bands at 18 k-points) to 8.4 min (bands at 108 k-points) on 16 vCPUs (AMD EPYC), summing to 60 min.", "BoltzTraP2, band interpolation and Boltzmann transport (44 atoms, 84 bands, 199 irreducible k-points): 36 s on 4 vCPUs (AMD EPYC).", "Together these used 16 vCPU-hours."]}}